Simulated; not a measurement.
{"formula": "La2AuAl7", "space_group": "P-4m2", "property": "relaxed structure and formation energy", "method": {"name": "r²SCAN", "program": "dft", "known_error": "On alloys and other crystals with few anions or none in our tests, it missed measured formation enthalpies by 0.05 eV per atom and volumes by 1.5% on average. Its competing phases and elements may have used any of our builds. Put on one zero, their energies agreed within 0.13 meV per atom in nine of ten, but about one magnetic run in fifty ended in another state."}, "notes": ["A learned potential took the relaxation's first steps, and DFT finished it. No distortion of lower symmetry was looked for, except any that an order of spins or orbitals brings, so the crystal may be unstable against one.", "The values with spin–orbit coupling rest on a further run, with no atom moved. All the others leave it out.", "The hull is built from a list of measured and predicted phases of these elements, in the same method. Most of those were relaxed by a learned potential and then loosely by DFT, which in a few left the potential's cell as it was.", "In our tests the cohesive energies of 22 transition metals missed by 0.4 eV per atom on average, and a compound carries its elements' errors in proportion.", "The states at the Fermi level are averaged over about 0.1 eV.", "A label such as Al1 counts that element's sites, in the structure's order.", "The formation energy is relative to double hcp La, fcc Au and fcc Al."], "structure": {"cell": {"a": 4.36, "c": 11.018}, "sites": [["La", "2g", 0, 0.5, 0.2504], ["Au", "1a", 0, 0, 0], ["Al", "1b", 0.5, 0.5, 0], ["Al", "1c", 0.5, 0.5, 0.5], ["Al", "1d", 0, 0, 0.5], ["Al", "2g", 0, 0.5, 0.6377], ["Al", "2g", 0, 0.5, 0.8699]], "relaxed_in": "r²SCAN", "before_relaxation": {"source": "a calculated one from the Alexandria database", "space_group": "P-4m2", "cell": {"a": 4.376, "c": 11.012}, "sites": [["La", "2g", 0, 0.5, 0.2501], ["Au", "1a", 0, 0, 0], ["Al", "1b", 0.5, 0.5, 0], ["Al", "1c", 0.5, 0.5, 0.5], ["Al", "1d", 0, 0, 0.5], ["Al", "2g", 0, 0.5, 0.6372], ["Al", "2g", 0, 0.5, 0.8689]]}}, "values": {"formation_energy_eV_per_atom": -0.519, "energy_above_hull_meV_per_atom": 38, "cohesive_energy_eV_per_atom": 4.16, "band_gap_eV": 0.0, "states_at_fermi_level_per_eV_per_atom": 0.24, "unenhanced_sommerfeld_coefficient_mJ_per_K2_per_mol_of_atoms": 0.57, "density_g_per_cm3": 5.26, "volume_Å3_per_atom": 20.94, "magnetic_order": "none", "formation_energy_with_spin_orbit_eV_per_atom": -0.527, "band_gap_with_spin_orbit_eV": 0.0, "states_at_fermi_level_with_spin_orbit_per_eV_per_atom": 0.24, "dimensions_of_bonding": 3, "is_polar": false, "nearest_neighbours_Å": {"Al–Al": 2.56, "Au–Al": 2.61, "La–Al": 3.32}, "neighbours": {"La": "14 Al at 3.32 to 3.52 Å and 2 Au at 3.52 Å", "Au": "8 Al (4 at 2.61 and 4 at 3.08 Å) and 4 La at 3.52 Å [distorted cuboctahedron]", "Al1": "4 Al at 2.61 Å, 4 Au at 3.08 Å and 4 La at 3.52 Å [distorted cuboctahedron]", "Al2 and Al3": "8 Al (4 at 2.66 and 4 at 3.08 Å) and 4 La at 3.51 Å [distorted cuboctahedron]", "Al4": "5 Al (1 at 2.56 and 4 at 2.66 Å) and 4 La at 3.32 Å", "Al5": "3 Al (1 at 2.56 and 2 at 2.61 Å), 2 Au at 2.61 Å and 4 La at 3.36 Å"}, "lowest_mixture_of_other_formulas": [{"formula": "La5Au3Al17", "space_group": "I4mm", "share_of_atoms": 0.833, "formation_energy_eV_per_atom": -0.589, "structure_is_by_analogy": true}, {"formula": "La3Al11", "space_group": "Immm", "share_of_atoms": 0.156, "formation_energy_eV_per_atom": -0.414, "structure_is_from": "the Materials Project"}, {"formula": "Al", "share_of_atoms": 0.011}], "energy_above_that_mixture_meV_per_atom": 36}, "notes_on_the_results": {"notes": ["The crystal lies 38 meV per atom above another structure of this formula, one built by analogy with a form of La₂AuGa₇, in space group P4mm. That structure has a formation energy of −0.557 eV per atom and 21.0 Å³ per atom, and is listed with 10 atoms in its primitive cell. On its own mesh of k-points, that structure's gap is zero in r²SCAN.", "No lower state came from starting with parallel spins.", "It has no gap, as the valence and conduction bands overlap, by at least 0.33 eV.", "With spin–orbit coupling it has no gap, as the valence and conduction bands overlap by at least 0.32 eV. Without it there is none, as they overlap by at least 0.33 eV. The two overlaps come from different k-points, so a change in them needn't all be the coupling's."]}, "run_times": {"relaxation_and_ground_state": ["The learned potential PET-MAD, first guess at the structure, which DFT may not use (10 atoms): 13 s on 4 vCPUs (AMD EPYC).", "r²SCAN single point, 5 runs (10 atoms): from 18 s (144 k-points, light settings) to 34 s (384 k-points) on 4 vCPUs (Intel Xeon), summing to 2.4 min.", "r²SCAN relaxation (10 atoms, 196 k-points, 5 steps): 17 s on 16 vCPUs (Intel Xeon).", "r²SCAN single point with band energies, 2 runs (10 atoms, 256 k-points): 8 s (bands at 121 k-points) and 9 s (bands at 355 k-points) on 16 vCPUs.", "r²SCAN single point with band energies, 2 runs (10 atoms, 256 k-points): 21 s (bands at 32 k-points) and 30 s (bands at 64 k-points) on 4 vCPUs (Intel Xeon).", "r²SCAN single point with density of states (10 atoms, 147 k-points, 1,176-point k-mesh for the density of states): 8 s on 16 vCPUs (Intel Xeon).", "r²SCAN+SOC single point with density of states (10 atoms, 147 k-points, 1,176-point k-mesh for the density of states): 13 s on 16 vCPUs (AMD EPYC).", "r²SCAN+SOC single point with band energies (10 atoms, 147 k-points, bands at 13 k-points): 16 s on 16 vCPUs (Intel Xeon).", "Together these used 33 vCPU-minutes."]}}